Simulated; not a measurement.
{"material": "Rh on ZnTe(110)", "family": "semiconductors under one contact", "design": {"semiconductor": "ZnTe", "face": "(110)", "contact": "Rh"}, "name": "Rh on ZnTe(110)", "semiconductor": "ZnTe", "semiconductor_face": "(110)", "contact": "Rh", "contact_structure": "fcc", "contact_space_group": "Fm-3m", "spin": "none, so any magnetic order is left out", "terminating_element": null, "segregated_element": null, "method": "Periodic cells of alternating semiconductor and contact, each with two interfaces and its own orientation of the contact, which takes the strain. The learned potential PET-MAD chose each cell's endings and arrangement. Our DFT code then relaxed all but the semiconductor's middle in r²SCAN (PAW, 480 eV). A barrier joins r²SCAN's Fermi level to the bulk's HSE06 band edges through the electrostatic potential in that middle, with spin–orbit coupling in the valence edge. It and the interface energy are means of the cell's two interfaces. The interface energy is against the bulk semiconductor and the strained contact, whose strain energy is the learned potential's, at the chemical potentials given, which are in the middle of any range that is left free, and against the pure element for any added atoms. That with no reservoir has each cell at the potentials that favour it least, of those that the two crystals allow. A relaxation has settled once its forces are under 0.12 eV/Å and the next step promises under 0.03 eV, or once they are under 0.35 eV/Å and two steps have gained under 0.03 eV.", "check_against_measurements": {"summary": "The calculated electron barriers were compared with 84 published values, for cleanly laid metals and a few silicides on 16 semiconductors, and their difference between two semiconductors under one contact was 0.42 eV off (root mean square), or 0.38 eV without two partly finished cases. Diamond, SiC, GaN and ZnO were then set aside, as their barriers had been 0.6 to 1.2 eV off in separate checks of changing the contact, and on the other eleven it was 0.30 eV off, against 0.58 eV for predicting none, with barriers that were 0.16 eV too low on average, and nearly 0.4 eV on ZnS, ZnTe and CdTe. The difference between two contacts on one III–V crystal was worse than predicting none, and so was that between two nitrides or other such compounds on Si or Ge. On Ge, counting a later comparison, six of the seven contacts that were calculated under 0.35 eV measure 0.49 to 0.60. The ordered alloys, InAs, GaSb, AlSb, AlP, BP, BAs, BeTe, CdSe, the polar faces of CdS, compound contacts on any of these but Si and Ge, hole barriers, interface energies and the effect of changing the face are unchecked.", "properties": {"electron barrier": {"bar": "missed, with an error in a change of 0.42 eV, against a bar of 0.40 and 1.50 for predicting no change, once two partly finished cases are counted", "least_change_taken_as_resolved": "0.45 eV"}}, "failed": {"a barrier's change between two contacts on one III–V crystal": "an error in a change of 0.22 eV, against a bar of 0.40 and 0.17 for predicting no change", "a barrier's change between two nitrides or other such compounds on Si or Ge": "an error in a change of 0.36 eV, against a bar of 0.40 and 0.26 for predicting no change"}}, "notes": ["every interface is clean and at 0 K; the search lets the outer 3 to 4 Å of each crystal mix, which for a reactive metal can take up most or all of the contact, as that may be only 11 Å thick", "the search is short and can miss the lowest arrangement, and the barriers have no image lowering or band bending", "the k-mesh is shifted to leave out the zone's centre, so states at a band's very edge aren't sampled; a negative barrier means that the Fermi level lies in the band, and its size is rough", "VASP supplied the band edges' small steps from the k-mesh to the true extrema, and the spin–orbit shift"], "caution": "Some of these results are doubtful; see the notes after them.", "electron_barrier_eV": 1.21, "hole_barrier_eV": 0.75, "hse06_band_gap_eV": 1.96, "interface_energy_J_per_m2": 0.92, "interface_energy_with_no_reservoir_J_per_m2": 0.94, "values_are": "means over the cells", "cells_without_a_result": 0, "barrier_standard_error_eV": 0.08, "barrier_standard_error_is": "from these cells' scatter", "chemical_potentials_against_the_elements_eV": {"Zn": -0.57, "Te": -0.57, "Rh": 0.0}, "cells": [{"contact_face": "(110)", "contact_strains_percent": [-1.5, -1.5], "area_angstrom2": 79.3, "formula": "Rh81Te39Zn39", "electron_barrier_eV": 1.11, "hole_barrier_eV": 0.84, "interface_energy_J_per_m2": 0.95, "rough_electron_barriers_at_the_semiconductors_upper_and_lower_faces_from_the_field_in_its_middle_eV": [0.98, 1.25], "k_mesh": [4, 4, 1], "largest_force_eV_per_angstrom": 0.084, "relaxation_settled": true, "thickest_mixed_layer_angstrom": 1.9, "contact_atoms": 81, "contact_atoms_over_3.6_angstrom_from_the_semiconductors": 45, "structure_from_the_learned_potential": {"lattice_angstrom": [[4.324, 6.115, 0.0], [-8.647, 6.115, 0.0], [2.502, -0.824, 41.326]], "species": ["Rh", "Rh", "Rh", "Rh", "Rh", "Rh", "Rh", "Rh", "Rh", "Rh", "Rh", "Rh", "Rh", "Rh", "Rh", "Rh", "Rh", "Rh", "Zn", "Rh", "Rh", "Rh", "Rh", "Rh", "Zn", "Zn", "Zn", "Te", "Rh", "Te", "Rh", "Rh", "Te", "Te", "Te", "Zn", "Te", "Zn", "Te", "Te", "Zn", "Te", "Zn", "Zn", "Te", "Te", "Zn", "Zn", "Te", "Zn", "Te", "Te", "Te", "Zn", "Zn", "Zn", "Te", "Te", "Te", "Zn", "Zn", "Zn", "Te", "Te", "Te", "Zn", "Zn", "Zn", "Te", "Te", "Te", "Zn", "Zn", "Zn", "Te", "Te", "Te", "Zn", "Zn", "Zn", "Te", "Te", "Te", "Zn", "Zn", "Zn", "Zn", "Zn", "Te", "Te", "Te", "Zn", "Zn", "Zn", "Te", "Te", "Zn", "Te", "Te", "Rh", "Te", "Zn", "Zn", "Te", "Rh", "Rh", "Zn", "Rh", "Rh", "Rh", "Rh", "Rh", "Rh", "Rh", "Rh", "Rh", "Rh", "Rh", "Rh", "Rh", "Rh", "Rh", "Rh", "Rh", "Rh", "Rh", "Rh", "Rh", "Rh", "Rh", "Rh", "Rh", "Rh", "Rh", "Rh", "Rh", "Rh", "Rh", "Rh", "Rh", "Rh", "Rh", "Rh", "Rh", "Rh", "Rh", "Rh", "Rh", "Rh", "Rh", "Rh", "Rh", "Rh", "Rh", "Rh", "Rh", "Rh", "Rh", "Rh"], "cartesian_positions_angstrom": [[-0.067, 0.384, -18.403], [-0.064, 4.957, -18.414], [-4.388, 8.021, -18.394], [-2.228, 6.501, -18.4], [-2.228, 1.903, -18.385], [2.09, 3.427, -18.375], [-4.396, 3.425, -18.372], [-6.566, 4.96, -18.36], [-2.223, 4.186, -17.104], [-4.396, 5.731, -17.089], [2.093, 5.726, -17.077], [-2.239, 8.775, -17.048], [-6.549, 7.298, -17.04], [-4.413, 10.291, -17.019], [-0.055, 2.69, -16.986], [-0.093, 7.238, -16.979], [-0.05, 0.383, -15.794], [-0.088, 4.985, -15.716], [-2.313, 1.797, -15.686], [-4.36, 3.432, -15.677], [-2.242, 6.445, -15.634], [-4.419, 8.0, -15.587], [-6.573, 4.977, -15.523], [2.108, 3.622, -15.409], [-2.186, 4.099, -14.493], [-6.704, 7.415, -14.42], [-2.064, 8.68, -14.401], [-4.384, 5.668, -14.204], [-0.333, 2.499, -14.164], [-4.318, 10.278, -14.094], [-0.041, 7.173, -13.993], [2.622, 6.119, -13.816], [0.577, 4.741, -13.201], [-2.359, 2.119, -12.411], [-1.914, 7.672, -11.91], [4.228, 6.181, -11.873], [-6.518, 7.614, -11.72], [-4.177, 6.384, -11.559], [0.004, 4.7, -9.8], [-4.362, 10.696, -9.754], [-2.12, 9.24, -9.76], [-4.259, 4.599, -9.681], [-2.054, 3.15, -9.636], [2.063, 3.144, -9.587], [-2.153, 7.692, -7.595], [2.156, 7.618, -7.596], [-4.323, 12.213, -7.566], [-0.028, 6.094, -7.577], [-6.485, 7.62, -7.537], [-4.292, 6.151, -7.521], [-4.324, 4.586, -5.405], [-4.324, 10.701, -5.405], [0.0, 4.586, -5.405], [-2.162, 9.172, -5.405], [-6.486, 9.172, -5.405], [-2.162, 3.057, -5.405], [-2.162, 7.643, -3.243], [-6.486, 7.643, -3.243], [-2.162, 1.529, -3.243], [-4.324, 6.115, -3.243], [-8.647, 6.115, -3.243], [0.0, 6.115, -3.243], [-4.324, 4.586, -1.081], [-4.324, 10.701, -1.081], [0.0, 4.586, -1.081], [-2.162, 9.172, -1.081], [-6.486, 9.172, -1.081], [-2.162, 3.057, -1.081], [-2.162, 7.643, 1.081], [-6.486, 7.643, 1.081], [-2.162, 1.529, 1.081], [-4.324, 6.115, 1.081], [-8.647, 6.115, 1.081], [0.0, 6.115, 1.081], [-4.324, 4.586, 3.243], [-4.324, 10.701, 3.243], [0.0, 4.586, 3.243], [-2.162, 9.172, 3.243], [-6.486, 9.172, 3.243], [-2.162, 3.057, 3.243], [-2.162, 7.643, 5.405], [-6.486, 7.643, 5.405], [-2.162, 1.529, 5.405], [-4.324, 6.115, 5.405], [-8.647, 6.115, 5.405], [0.0, 6.115, 5.405], [-2.16, 3.153, 7.457], [-2.2, 9.194, 7.525], [0.058, 4.552, 7.529], [-4.371, 4.575, 7.541], [-4.341, 10.706, 7.63], [-6.475, 9.082, 7.659], [0.075, 6.315, 9.429], [0.09, 0.19, 9.603], [-2.086, 1.678, 9.611], [-2.211, 7.568, 9.636], [-4.378, 6.047, 9.709], [-6.368, 7.75, 10.057], [-4.192, 4.35, 11.931], [0.458, 1.115, 11.992], [0.392, 5.492, 12.023], [-1.756, 2.525, 12.155], [-2.078, 7.345, 12.261], [-3.988, 11.028, 13.117], [-1.904, 4.901, 13.28], [0.262, 7.938, 13.335], [-6.185, 7.964, 13.42], [2.466, 6.378, 13.416], [-1.857, 9.553, 13.454], [0.306, 3.346, 13.474], [-4.102, 6.434, 13.519], [-4.059, 8.738, 14.777], [0.276, 1.066, 14.784], [2.446, 4.12, 14.821], [-1.884, 2.594, 14.806], [-6.237, 5.68, 14.848], [-1.912, 7.214, 14.827], [0.274, 5.675, 14.828], [-4.054, 4.141, 14.855], [-1.898, 4.9, 16.122], [0.271, 7.974, 16.137], [0.271, 3.37, 16.142], [-6.216, 7.967, 16.154], [2.438, 6.437, 16.162], [-1.907, 9.486, 16.178], [-4.058, 6.45, 16.175], [-4.064, 11.01, 16.198], [2.425, 4.138, 17.522], [0.274, 1.082, 17.517], [0.276, 5.666, 17.507], [-1.886, 2.612, 17.505], [-1.892, 7.197, 17.516], [-4.058, 4.145, 17.524], [-4.062, 8.726, 17.528], [-6.219, 5.672, 17.525], [0.263, 3.375, 18.871], [2.43, 6.439, 18.868], [-1.892, 4.903, 18.863], [0.27, 7.962, 18.864], [-4.052, 6.431, 18.881], [-1.891, 9.488, 18.877], [-6.219, 7.96, 18.879], [-4.056, 11.02, 18.883], [-1.897, 2.609, 20.224], [0.272, 5.673, 20.214], [-4.055, 4.14, 20.228], [-1.891, 7.198, 20.223], [-6.212, 5.668, 20.216], [-4.055, 8.722, 20.217], [0.265, 1.084, 20.216], [2.428, 4.142, 20.207], [0.271, 7.963, 21.574], [-1.89, 4.904, 21.568], [-1.902, 9.488, 21.589], [-4.051, 6.437, 21.585], [-4.055, 11.019, 21.563], [-6.218, 7.962, 21.579], [2.439, 6.436, 21.594], [0.268, 3.371, 21.556]]}, "structure_relaxed_in_r2scan": {"lattice_angstrom": [[4.324, 6.115, 0.0], [-8.647, 6.115, 0.0], [2.507, -0.83, 41.304]], "species": ["Rh", "Rh", "Rh", "Rh", "Rh", "Rh", "Rh", "Rh", "Rh", "Rh", "Rh", "Rh", "Rh", "Rh", "Rh", "Rh", "Rh", "Rh", "Zn", "Rh", "Rh", "Rh", "Rh", "Rh", "Zn", "Zn", "Zn", "Te", "Rh", "Te", "Rh", "Rh", "Te", "Te", "Te", "Zn", "Te", "Zn", "Te", "Te", "Zn", "Te", "Zn", "Zn", "Te", "Te", "Zn", "Zn", "Te", "Zn", "Te", "Te", "Te", "Zn", "Zn", "Zn", "Te", "Te", "Te", "Zn", "Zn", "Zn", "Te", "Te", "Te", "Zn", "Zn", "Zn", "Te", "Te", "Te", "Zn", "Zn", "Zn", "Te", "Te", "Te", "Zn", "Zn", "Zn", "Te", "Te", "Te", "Zn", "Zn", "Zn", "Zn", "Zn", "Te", "Te", "Te", "Zn", "Zn", "Zn", "Te", "Te", "Zn", "Te", "Te", "Rh", "Te", "Zn", "Zn", "Te", "Rh", "Rh", "Zn", "Rh", "Rh", "Rh", "Rh", "Rh", "Rh", "Rh", "Rh", "Rh", "Rh", "Rh", "Rh", "Rh", "Rh", "Rh", "Rh", "Rh", "Rh", "Rh", "Rh", "Rh", "Rh", "Rh", "Rh", "Rh", "Rh", "Rh", "Rh", "Rh", "Rh", "Rh", "Rh", "Rh", "Rh", "Rh", "Rh", "Rh", "Rh", "Rh", "Rh", "Rh", "Rh", "Rh", "Rh", "Rh", "Rh", "Rh", "Rh", "Rh", "Rh", "Rh", "Rh"], "cartesian_positions_angstrom": [[-0.076, 0.382, -18.401], [-0.073, 4.961, -18.401], [-4.401, 8.025, -18.39], [-2.238, 6.506, -18.399], [-2.244, 1.913, -18.425], [2.093, 3.437, -18.39], [-4.398, 3.43, -18.382], [-6.565, 4.969, -18.354], [-2.227, 4.183, -17.076], [-4.404, 5.732, -17.076], [2.09, 5.744, -17.078], [-2.236, 8.776, -17.025], [-6.558, 7.306, -17.006], [-4.409, 10.303, -17.018], [-0.067, 2.683, -17.017], [-0.099, 7.247, -16.988], [-0.068, 0.409, -15.785], [-0.089, 4.98, -15.713], [-2.308, 1.813, -15.702], [-4.359, 3.418, -15.679], [-2.213, 6.457, -15.622], [-4.402, 8.009, -15.61], [-6.587, 4.975, -15.524], [2.069, 3.584, -15.49], [-2.187, 4.111, -14.486], [-6.706, 7.417, -14.387], [-2.054, 8.684, -14.36], [-4.39, 5.686, -14.244], [-0.336, 2.502, -14.139], [-4.332, 10.25, -14.135], [-0.036, 7.152, -14.029], [2.651, 6.132, -13.795], [0.629, 4.719, -13.225], [-2.331, 2.121, -12.39], [-1.887, 7.638, -11.894], [4.163, 6.221, -11.808], [-6.531, 7.578, -11.696], [-4.171, 6.394, -11.572], [0.004, 4.711, -9.786], [-4.366, 10.683, -9.745], [-2.121, 9.232, -9.798], [-4.26, 4.596, -9.684], [-2.046, 3.148, -9.634], [2.051, 3.146, -9.597], [-2.153, 7.696, -7.597], [2.16, 7.618, -7.583], [-4.322, 12.21, -7.579], [-0.032, 6.094, -7.579], [-6.488, 7.624, -7.537], [-4.293, 6.149, -7.54], [-4.324, 4.586, -5.405], [-4.324, 10.701, -5.405], [0.0, 4.586, -5.405], [-2.162, 9.172, -5.405], [-6.486, 9.172, -5.405], [-2.162, 3.057, -5.405], [-2.162, 7.643, -3.243], [-6.486, 7.643, -3.243], [-2.162, 1.529, -3.243], [-4.324, 6.115, -3.243], [-8.647, 6.115, -3.243], [0.0, 6.115, -3.243], [-4.324, 4.586, -1.081], [-4.324, 10.701, -1.081], [0.0, 4.586, -1.081], [-2.162, 9.172, -1.081], [-6.486, 9.172, -1.081], [-2.162, 3.057, -1.081], [-2.162, 7.643, 1.081], [-6.486, 7.643, 1.081], [-2.162, 1.529, 1.081], [-4.324, 6.115, 1.081], [-8.647, 6.115, 1.081], [0.0, 6.115, 1.081], [-4.324, 4.586, 3.243], [-4.324, 10.701, 3.243], [0.0, 4.586, 3.243], [-2.162, 9.172, 3.243], [-6.486, 9.172, 3.243], [-2.162, 3.057, 3.243], [-2.162, 7.643, 5.405], [-6.486, 7.643, 5.405], [-2.162, 1.529, 5.405], [-4.324, 6.115, 5.405], [-8.647, 6.115, 5.405], [0.0, 6.115, 5.405], [-2.171, 3.164, 7.456], [-2.217, 9.202, 7.528], [0.054, 4.553, 7.523], [-4.382, 4.577, 7.536], [-4.355, 10.716, 7.641], [-6.488, 9.062, 7.68], [0.054, 6.303, 9.439], [0.058, 0.202, 9.648], [-2.128, 1.681, 9.582], [-2.227, 7.552, 9.616], [-4.404, 6.05, 9.712], [-6.362, 7.771, 10.062], [-4.186, 4.342, 11.951], [0.514, 1.081, 12.005], [0.395, 5.52, 12.059], [-1.725, 2.489, 12.115], [-2.072, 7.354, 12.234], [-3.972, 11.034, 13.173], [-1.911, 4.881, 13.288], [0.27, 7.948, 13.377], [-6.167, 7.96, 13.424], [2.484, 6.389, 13.439], [-1.859, 9.549, 13.455], [0.313, 3.338, 13.459], [-4.091, 6.442, 13.505], [-4.053, 8.727, 14.766], [0.274, 1.096, 14.806], [2.439, 4.109, 14.813], [-1.882, 2.606, 14.779], [-6.225, 5.684, 14.838], [-1.908, 7.2, 14.805], [0.266, 5.669, 14.817], [-4.045, 4.129, 14.84], [-1.897, 4.899, 16.169], [0.27, 7.966, 16.155], [0.275, 3.383, 16.162], [-6.212, 7.961, 16.184], [2.436, 6.432, 16.168], [-1.903, 9.488, 16.185], [-4.046, 6.437, 16.17], [-4.059, 11.01, 16.207], [2.435, 4.136, 17.535], [0.275, 1.076, 17.525], [0.28, 5.663, 17.502], [-1.883, 2.611, 17.499], [-1.894, 7.2, 17.521], [-4.061, 4.146, 17.516], [-4.059, 8.724, 17.533], [-6.219, 5.669, 17.538], [0.269, 3.371, 18.861], [2.429, 6.441, 18.861], [-1.89, 4.898, 18.872], [0.275, 7.962, 18.862], [-4.053, 6.426, 18.872], [-1.882, 9.485, 18.874], [-6.216, 7.955, 18.868], [-4.053, 11.016, 18.879], [-1.897, 2.612, 20.221], [0.271, 5.676, 20.205], [-4.056, 4.137, 20.223], [-1.887, 7.198, 20.217], [-6.212, 5.667, 20.22], [-4.053, 8.718, 20.21], [0.268, 1.081, 20.202], [2.429, 4.138, 20.207], [0.269, 7.961, 21.561], [-1.888, 4.906, 21.562], [-1.896, 9.483, 21.58], [-4.052, 6.43, 21.57], [-4.059, 11.015, 21.545], [-6.214, 7.966, 21.559], [2.434, 6.433, 21.569], [0.271, 3.377, 21.541]]}}, {"contact_face": "(311)", "contact_strains_percent": [1.1, -3.0], "area_angstrom2": 105.8, "formula": "Rh91Te48Zn48", "electron_barrier_eV": 1.08, "hole_barrier_eV": 0.88, "interface_energy_J_per_m2": 0.94, "k_mesh": [4, 2, 1], "largest_force_eV_per_angstrom": 0.089, "relaxation_settled": true, "thickest_mixed_layer_angstrom": 1.6, "contact_atoms": 91, "contact_atoms_over_3.6_angstrom_from_the_semiconductors": 46, "structure_from_the_learned_potential": {"lattice_angstrom": [[-8.647, 0.0, 0.0], [-4.324, -12.229, 0.0], [4.092, 4.029, 37.068]], "species": ["Rh", "Rh", "Rh", "Rh", "Rh", "Rh", "Rh", "Rh", "Rh", "Rh", "Rh", "Rh", "Rh", "Rh", "Rh", "Rh", "Rh", "Rh", "Rh", "Zn", "Zn", "Rh", "Rh", "Zn", "Rh", "Zn", "Rh", "Te", "Te", "Te", "Te", "Te", "Te", "Te", "Te", "Zn", "Zn", "Zn", "Zn", "Zn", "Zn", "Zn", "Zn", "Te", "Te", "Te", "Te", "Te", "Te", "Te", "Te", "Zn", "Zn", "Zn", "Zn", "Te", "Te", "Te", "Te", "Zn", "Zn", "Zn", "Zn", "Te", "Te", "Te", "Te", "Zn", "Zn", "Zn", "Zn", "Te", "Te", "Te", "Te", "Zn", "Zn", "Zn", "Zn", "Te", "Te", "Te", "Te", "Zn", "Zn", "Zn", "Zn", "Te", "Te", "Te", "Te", "Zn", "Zn", "Zn", "Zn", "Te", "Te", "Te", "Te", "Zn", "Zn", "Zn", "Zn", "Zn", "Zn", "Zn", "Zn", "Te", "Te", "Te", "Te", "Te", "Te", "Te", "Te", "Rh", "Rh", "Rh", "Zn", "Zn", "Rh", "Rh", "Rh", "Zn", "Zn", "Rh", "Rh", "Rh", "Rh", "Rh", "Rh", "Rh", "Rh", "Rh", "Rh", "Rh", "Rh", "Rh", "Rh", "Rh", "Rh", "Rh", "Rh", "Rh", "Rh", "Rh", "Rh", "Rh", "Rh", "Rh", "Rh", "Rh", "Rh", "Rh", "Rh", "Rh", "Rh", "Rh", "Rh", "Rh", "Rh", "Rh", "Rh", "Rh", "Rh", "Rh", "Rh", "Rh", "Rh", "Rh", "Rh", "Rh", "Rh", "Rh", "Rh", "Rh", "Rh", "Rh", "Rh", "Rh", "Rh", "Rh", "Rh", "Rh", "Rh", "Rh", "Rh"], "cartesian_positions_angstrom": [[-4.755, -5.461, -15.153], [-9.08, -4.088, -15.136], [-9.067, -9.523, -15.126], [-4.751, -2.732, -15.094], [-4.733, -0.02, -15.101], [-4.754, -10.894, -15.105], [-9.072, -6.794, -15.108], [-4.752, -8.163, -15.094], [-9.069, -1.341, -15.073], [-11.048, -10.908, -14.084], [-2.408, -5.52, -14.024], [-6.734, -4.04, -14.012], [-11.01, -8.167, -14.007], [-6.683, -1.356, -13.981], [-6.711, -9.481, -13.96], [-6.696, -6.788, -13.949], [-2.36, -0.038, -13.918], [-2.364, -2.713, -13.88], [-4.4, -4.143, -12.863], [-8.607, -2.658, -12.874], [-8.664, -8.14, -12.856], [-4.3, -9.508, -12.817], [-8.745, -10.863, -12.814], [-4.334, -1.372, -12.813], [-8.713, -5.452, -12.799], [-4.307, -6.867, -12.796], [-8.599, -0.123, -12.381], [-2.076, -4.225, -11.708], [-6.342, -10.801, -11.695], [-6.447, -5.003, -11.546], [-10.991, -10.806, -11.508], [-8.61, -1.436, -9.95], [-8.665, -7.638, -9.905], [-4.356, -1.464, -9.871], [-4.306, -7.557, -9.842], [-6.473, -3.007, -9.631], [-6.458, -9.025, -9.502], [-10.835, -9.002, -9.408], [-2.17, -2.804, -9.406], [-8.64, -6.172, -7.63], [-8.638, -0.035, -7.61], [-4.324, -0.045, -7.609], [-4.34, -6.125, -7.59], [-6.509, -4.598, -7.54], [-6.48, -10.745, -7.538], [-2.148, -4.61, -7.536], [-10.805, -10.751, -7.493], [-8.647, -7.643, -5.405], [-4.324, -7.643, -5.405], [-4.324, -1.529, -5.405], [-8.647, -1.529, -5.405], [-6.486, -3.057, -5.405], [-2.162, -3.057, -5.405], [-6.486, -9.172, -5.405], [-10.809, -9.172, -5.405], [-6.486, -4.586, -3.243], [-2.162, -4.586, -3.243], [-6.486, -10.701, -3.243], [-10.809, -10.701, -3.243], [-8.647, -12.229, -3.243], [-4.324, -12.229, -3.243], [-4.324, -6.115, -3.243], [-8.647, -6.115, -3.243], [-4.324, -1.529, -1.081], [-8.647, -1.529, -1.081], [-4.324, -7.643, -1.081], [-8.647, -7.643, -1.081], [-6.486, -9.172, -1.081], [-10.809, -9.172, -1.081], [-2.162, -3.057, -1.081], [-6.486, -3.057, -1.081], [-6.486, -10.701, 1.081], [-10.809, -10.701, 1.081], [-2.162, -4.586, 1.081], [-6.486, -4.586, 1.081], [-4.324, -6.115, 1.081], [-8.647, -6.115, 1.081], [-4.324, -12.229, 1.081], [-8.647, -12.229, 1.081], [-4.324, -7.643, 3.243], [-8.647, -7.643, 3.243], [-8.647, -1.529, 3.243], [-4.324, -1.529, 3.243], [-2.162, -3.057, 3.243], [-6.486, -3.057, 3.243], [-10.809, -9.172, 3.243], [-6.486, -9.172, 3.243], [-2.162, -4.586, 5.405], [-6.486, -4.586, 5.405], [-10.809, -10.701, 5.405], [-6.486, -10.701, 5.405], [-4.324, -12.229, 5.405], [-8.647, -12.229, 5.405], [-8.647, -6.115, 5.405], [-4.324, -6.115, 5.405], [-8.63, -1.589, 7.495], [-4.336, -1.606, 7.509], [-4.338, -7.652, 7.533], [-8.626, -7.653, 7.556], [-10.806, -9.16, 7.586], [-2.152, -3.106, 7.601], [-6.483, -9.213, 7.609], [-6.49, -3.138, 7.629], [-4.293, -12.071, 9.422], [-8.641, -12.108, 9.436], [-4.286, -5.964, 9.544], [-8.667, -6.02, 9.607], [-6.477, -10.712, 9.846], [-10.797, -10.645, 9.865], [-2.15, -4.513, 9.874], [-6.479, -4.527, 10.004], [-4.225, -7.946, 11.438], [-8.563, -1.646, 11.451], [-8.864, -8.024, 11.636], [-4.559, -1.446, 11.673], [-6.557, -3.027, 12.343], [-10.963, -9.609, 12.376], [-6.644, -0.101, 12.705], [-2.25, -4.143, 12.758], [-6.62, -10.92, 12.751], [-6.471, -8.158, 12.744], [-2.155, -1.451, 12.757], [-10.899, -6.793, 12.775], [-6.563, -5.526, 12.838], [-4.157, -10.901, 13.877], [-8.546, -9.58, 13.828], [-4.206, -0.036, 13.866], [-4.202, -2.842, 13.897], [-8.527, -4.13, 13.93], [-8.508, -6.806, 13.942], [-4.204, -5.484, 13.955], [-4.163, -8.228, 14.012], [-8.491, -1.437, 14.014], [-10.48, -10.911, 14.969], [-6.146, -9.586, 15.0], [-6.161, -4.103, 15.028], [-1.808, -0.035, 15.01], [-6.152, -1.407, 15.034], [-10.467, -5.49, 15.048], [-10.474, -8.235, 15.05], [-1.832, -2.782, 15.058], [-6.14, -6.858, 15.079], [-8.121, -5.474, 16.199], [-3.812, -4.143, 16.202], [-8.111, -2.767, 16.226], [-8.103, -8.217, 16.187], [-3.77, -6.854, 16.236], [-8.118, -10.926, 16.154], [-3.788, -9.586, 16.215], [-3.782, -1.415, 16.181], [-8.102, -0.03, 16.213], [-10.069, -6.861, 17.368], [-5.761, -5.494, 17.344], [-10.088, -4.127, 17.35], [-10.086, -9.574, 17.323], [-5.757, -8.22, 17.366], [-5.758, -0.036, 17.343], [-5.776, -10.926, 17.311], [-5.753, -2.749, 17.343], [-1.436, -1.398, 17.355], [-3.394, -8.201, 18.515], [-7.725, -6.846, 18.494], [-3.398, -5.485, 18.528], [-12.047, -10.92, 18.518], [-7.728, -9.565, 18.482], [-7.726, -1.418, 18.514], [-3.405, -0.047, 18.502], [-7.722, -4.13, 18.502], [-3.403, -2.774, 18.482], [-5.36, -9.565, 19.665], [-9.692, -8.206, 19.657], [-5.367, -6.852, 19.633], [-1.047, -0.045, 19.63], [-9.688, -10.922, 19.665], [-1.051, -2.765, 19.652], [-5.37, -1.415, 19.62], [-9.694, -5.49, 19.651], [-5.361, -4.131, 19.668], [-7.337, -10.911, 20.815], [-11.637, -9.582, 20.849], [-7.342, -8.221, 20.787], [-3.028, -1.4, 20.792], [-7.349, -0.049, 20.813], [-2.999, -4.11, 20.832], [-7.334, -2.781, 20.792], [-3.021, -6.863, 20.814], [-7.35, -5.497, 20.777]]}, "structure_relaxed_in_r2scan": {"lattice_angstrom": [[-8.647, 0.0, 0.0], [-4.324, -12.229, 0.0], [4.099, 4.014, 37.073]], "species": ["Rh", "Rh", "Rh", "Rh", "Rh", "Rh", "Rh", "Rh", "Rh", "Rh", "Rh", "Rh", "Rh", "Rh", "Rh", "Rh", "Rh", "Rh", "Rh", "Zn", "Zn", "Rh", "Rh", "Zn", "Rh", "Zn", "Rh", "Te", "Te", "Te", "Te", "Te", "Te", "Te", "Te", "Zn", "Zn", "Zn", "Zn", "Zn", "Zn", "Zn", "Zn", "Te", "Te", "Te", "Te", "Te", "Te", "Te", "Te", "Zn", "Zn", "Zn", "Zn", "Te", "Te", "Te", "Te", "Zn", "Zn", "Zn", "Zn", "Te", "Te", "Te", "Te", "Zn", "Zn", "Zn", "Zn", "Te", "Te", "Te", "Te", "Zn", "Zn", "Zn", "Zn", "Te", "Te", "Te", "Te", "Zn", "Zn", "Zn", "Zn", "Te", "Te", "Te", "Te", "Zn", "Zn", "Zn", "Zn", "Te", "Te", "Te", "Te", "Zn", "Zn", "Zn", "Zn", "Zn", "Zn", "Zn", "Zn", "Te", "Te", "Te", "Te", "Te", "Te", "Te", "Te", "Rh", "Rh", "Rh", "Zn", "Zn", "Rh", "Rh", "Rh", "Zn", "Zn", "Rh", "Rh", "Rh", "Rh", "Rh", "Rh", "Rh", "Rh", "Rh", "Rh", "Rh", "Rh", "Rh", "Rh", "Rh", "Rh", "Rh", "Rh", "Rh", "Rh", "Rh", "Rh", "Rh", "Rh", "Rh", "Rh", "Rh", "Rh", "Rh", "Rh", "Rh", "Rh", "Rh", "Rh", "Rh", "Rh", "Rh", "Rh", "Rh", "Rh", "Rh", "Rh", "Rh", "Rh", "Rh", "Rh", "Rh", "Rh", "Rh", "Rh", "Rh", "Rh", "Rh", "Rh", "Rh", "Rh", "Rh", "Rh", "Rh", "Rh", "Rh", "Rh"], "cartesian_positions_angstrom": [[-4.766, -5.446, -15.142], [-9.089, -4.082, -15.136], [-9.078, -9.524, -15.131], [-4.77, -2.726, -15.096], [-4.743, -0.006, -15.108], [-4.767, -10.885, -15.102], [-9.083, -6.791, -15.104], [-4.761, -8.159, -15.094], [-9.071, -1.34, -15.105], [-11.047, -10.919, -14.074], [-2.419, -5.518, -14.015], [-6.739, -4.014, -14.003], [-11.015, -8.161, -14.008], [-6.704, -1.346, -13.991], [-6.711, -9.467, -13.966], [-6.71, -6.78, -13.93], [-2.364, -0.048, -13.935], [-2.384, -2.7, -13.918], [-4.41, -4.11, -12.848], [-8.624, -2.633, -12.877], [-8.674, -8.135, -12.832], [-4.288, -9.539, -12.833], [-8.739, -10.841, -12.817], [-4.347, -1.346, -12.796], [-8.728, -5.401, -12.796], [-4.293, -6.886, -12.782], [-8.566, -0.087, -12.337], [-2.089, -4.186, -11.73], [-6.34, -10.786, -11.715], [-6.427, -5.138, -11.603], [-10.968, -10.752, -11.495], [-8.58, -1.443, -9.966], [-8.671, -7.659, -9.852], [-4.348, -1.468, -9.856], [-4.298, -7.577, -9.803], [-6.446, -3.041, -9.679], [-6.462, -9.029, -9.501], [-10.83, -9.016, -9.381], [-2.15, -2.785, -9.412], [-8.635, -6.167, -7.634], [-8.631, -0.044, -7.63], [-4.321, -0.046, -7.618], [-4.337, -6.114, -7.601], [-6.505, -4.595, -7.547], [-6.475, -10.753, -7.533], [-2.141, -4.601, -7.536], [-10.802, -10.765, -7.469], [-8.647, -7.643, -5.405], [-4.324, -7.643, -5.405], [-4.324, -1.529, -5.405], [-8.647, -1.529, -5.405], [-6.486, -3.057, -5.405], [-2.162, -3.057, -5.405], [-6.486, -9.172, -5.405], [-10.809, -9.172, -5.405], [-6.486, -4.586, -3.243], [-2.162, -4.586, -3.243], [-6.486, -10.701, -3.243], [-10.809, -10.701, -3.243], [-8.647, -12.229, -3.243], [-4.324, -12.229, -3.243], [-4.324, -6.115, -3.243], [-8.647, -6.115, -3.243], [-4.324, -1.529, -1.081], [-8.647, -1.529, -1.081], [-4.324, -7.643, -1.081], [-8.647, -7.643, -1.081], [-6.486, -9.172, -1.081], [-10.809, -9.172, -1.081], [-2.162, -3.057, -1.081], [-6.486, -3.057, -1.081], [-6.486, -10.701, 1.081], [-10.809, -10.701, 1.081], [-2.162, -4.586, 1.081], [-6.486, -4.586, 1.081], [-4.324, -6.115, 1.081], [-8.647, -6.115, 1.081], [-4.324, -12.229, 1.081], [-8.647, -12.229, 1.081], [-4.324, -7.643, 3.243], [-8.647, -7.643, 3.243], [-8.647, -1.529, 3.243], [-4.324, -1.529, 3.243], [-2.162, -3.057, 3.243], [-6.486, -3.057, 3.243], [-10.809, -9.172, 3.243], [-6.486, -9.172, 3.243], [-2.162, -4.586, 5.405], [-6.486, -4.586, 5.405], [-10.809, -10.701, 5.405], [-6.486, -10.701, 5.405], [-4.324, -12.229, 5.405], [-8.647, -12.229, 5.405], [-8.647, -6.115, 5.405], [-4.324, -6.115, 5.405], [-8.63, -1.588, 7.479], [-4.337, -1.607, 7.498], [-4.342, -7.642, 7.529], [-8.627, -7.642, 7.552], [-10.807, -9.155, 7.621], [-2.15, -3.099, 7.611], [-6.485, -9.202, 7.617], [-6.495, -3.138, 7.649], [-4.298, -12.058, 9.399], [-8.639, -12.111, 9.43], [-4.296, -5.954, 9.562], [-8.683, -6.015, 9.618], [-6.482, -10.713, 9.822], [-10.795, -10.661, 9.844], [-2.157, -4.505, 9.853], [-6.497, -4.519, 10.004], [-4.228, -7.937, 11.436], [-8.59, -1.587, 11.444], [-8.864, -8.014, 11.658], [-4.58, -1.422, 11.703], [-6.597, -3.007, 12.303], [-10.944, -9.581, 12.342], [-6.659, -0.131, 12.75], [-2.248, -4.148, 12.743], [-6.646, -10.916, 12.733], [-6.472, -8.146, 12.746], [-2.168, -1.442, 12.773], [-10.907, -6.808, 12.79], [-6.552, -5.522, 12.839], [-4.151, -10.903, 13.862], [-8.54, -9.584, 13.863], [-4.203, -0.029, 13.88], [-4.201, -2.862, 13.901], [-8.518, -4.129, 13.95], [-8.503, -6.793, 13.947], [-4.204, -5.488, 13.96], [-4.163, -8.243, 14.0], [-8.498, -1.463, 14.008], [-10.469, -10.928, 15.001], [-6.136, -9.592, 15.006], [-6.161, -4.11, 15.048], [-1.802, -0.039, 15.016], [-6.14, -1.426, 15.037], [-10.469, -5.488, 15.057], [-10.464, -8.228, 15.054], [-1.823, -2.782, 15.072], [-6.131, -6.885, 15.087], [-8.111, -5.475, 16.216], [-3.806, -4.145, 16.216], [-8.108, -2.769, 16.238], [-8.097, -8.217, 16.196], [-3.77, -6.853, 16.235], [-8.103, -10.923, 16.164], [-3.776, -9.582, 16.23], [-3.774, -1.428, 16.197], [-8.1, -0.049, 16.226], [-10.066, -6.866, 17.359], [-5.753, -5.496, 17.362], [-10.078, -4.133, 17.373], [-10.079, -9.579, 17.332], [-5.742, -8.224, 17.369], [-5.752, -0.043, 17.339], [-5.769, -10.927, 17.335], [-5.743, -2.749, 17.356], [-1.428, -1.399, 17.357], [-3.394, -8.206, 18.518], [-7.72, -6.851, 18.491], [-3.395, -5.495, 18.528], [-12.053, -10.93, 18.51], [-7.726, -9.565, 18.487], [-7.724, -1.424, 18.522], [-3.404, -0.062, 18.498], [-7.717, -4.135, 18.516], [-3.398, -2.781, 18.501], [-5.364, -9.578, 19.659], [-9.696, -8.215, 19.65], [-5.376, -6.86, 19.638], [-1.051, -0.045, 19.639], [-9.69, -10.945, 19.654], [-1.054, -2.769, 19.649], [-5.376, -1.416, 19.633], [-9.696, -5.502, 19.668], [-5.364, -4.138, 19.661], [-7.347, -10.92, 20.802], [-11.645, -9.581, 20.84], [-7.342, -8.218, 20.784], [-3.023, -1.413, 20.798], [-7.357, -0.054, 20.811], [-3.008, -4.107, 20.828], [-7.338, -2.789, 20.804], [-3.024, -6.864, 20.812], [-7.345, -5.509, 20.782]]}}, {"contact_face": "(100)", "contact_strains_percent": [1.8, -4.0], "area_angstrom2": 105.8, "formula": "Rh105Te52Zn53", "electron_barrier_eV": 1.43, "hole_barrier_eV": 0.52, "interface_energy_J_per_m2": 0.88, "depth_of_the_deepest_atom_whose_bonding_differs_from_the_bulks_angstrom": 4.2, "k_mesh": [4, 2, 1], "largest_force_eV_per_angstrom": 0.031, "relaxation_settled": true, "thickest_mixed_layer_angstrom": 2.2, "contact_atoms": 105, "contact_atoms_over_3.6_angstrom_from_the_semiconductors": 66, "structure_from_the_learned_potential": {"lattice_angstrom": [[-8.647, 0.0, 0.0], [-4.324, -12.229, 0.0], [-1.297, -1.634, 41.343]], "species": ["Rh", "Rh", "Rh", "Rh", "Rh", "Rh", "Rh", "Rh", "Rh", "Rh", "Rh", "Rh", "Rh", "Rh", "Rh", "Rh", "Rh", "Rh", "Rh", "Rh", "Rh", "Rh", "Rh", "Zn", "Rh", "Rh", "Rh", "Rh", "Rh", "Rh", "Zn", "Zn", "Zn", "Zn", "Zn", "Rh", "Te", "Te", "Te", "Rh", "Rh", "Te", "Te", "Te", "Te", "Zn", "Te", "Zn", "Te", "Te", "Te", "Zn", "Zn", "Te", "Zn", "Zn", "Zn", "Zn", "Te", "Te", "Zn", "Te", "Zn", "Te", "Te", "Te", "Te", "Te", "Zn", "Zn", "Zn", "Zn", "Te", "Te", "Te", "Te", "Zn", "Zn", "Zn", "Zn", "Te", "Te", "Te", "Te", "Zn", "Zn", "Zn", "Zn", "Te", "Te", "Te", "Te", "Zn", "Zn", "Zn", "Zn", "Te", "Te", "Te", "Te", "Zn", "Zn", "Zn", "Zn", "Te", "Te", "Te", "Te", "Zn", "Zn", "Zn", "Zn", "Zn", "Zn", "Te", "Te", "Zn", "Zn", "Te", "Te", "Zn", "Zn", "Te", "Te", "Te", "Zn", "Te", "Te", "Zn", "Te", "Zn", "Zn", "Zn", "Zn", "Te", "Te", "Rh", "Rh", "Rh", "Rh", "Rh", "Rh", "Rh", "Rh", "Rh", "Rh", "Rh", "Rh", "Zn", "Rh", "Rh", "Rh", "Rh", "Rh", "Rh", "Rh", "Rh", "Rh", "Rh", "Rh", "Rh", "Rh", "Rh", "Rh", "Rh", "Rh", "Rh", "Rh", "Rh", "Rh", "Rh", "Rh", "Rh", "Rh", "Rh", "Rh", "Rh", "Rh", "Rh", "Rh", "Rh", "Rh", "Rh", "Rh", "Rh", "Rh", "Rh", "Rh", "Rh", "Rh", "Rh", "Rh", "Rh", "Rh", "Rh", "Rh", "Rh", "Rh", "Rh", "Rh", "Rh", "Rh", "Rh", "Rh", "Rh", "Rh", "Rh", "Rh", "Rh", "Rh"], "cartesian_positions_angstrom": [[-9.574, -8.23, -17.973], [-11.293, -11.473, -17.975], [-6.144, -9.869, -17.959], [-4.416, -6.595, -17.944], [-3.542, -9.058, -17.954], [-8.706, -10.677, -17.945], [-10.465, -5.771, -17.925], [-0.949, -0.074, -17.924], [-7.858, -4.958, -17.905], [-6.12, -1.696, -17.907], [-3.497, -0.883, -17.898], [-8.796, -2.529, -17.884], [-7.018, -7.435, -17.898], [-5.3, -4.158, -17.865], [-2.701, -3.336, -17.853], [-10.39, -9.857, -16.121], [-7.835, -0.825, -16.106], [-11.3, -7.467, -16.108], [-4.413, -10.654, -16.069], [-5.29, -8.228, -16.061], [-8.73, -6.624, -16.041], [-9.627, -4.179, -16.02], [-5.267, -0.071, -16.025], [-6.98, -11.45, -16.01], [-6.193, -5.79, -16.0], [-7.056, -3.307, -15.977], [-4.42, -2.539, -15.981], [-7.837, -9.081, -15.962], [-3.624, -5.039, -15.926], [-1.852, -1.607, -15.734], [-11.364, -11.44, -14.318], [-5.979, -9.799, -14.216], [-5.383, -4.02, -14.181], [-7.983, -4.986, -14.15], [-2.629, -3.524, -14.136], [-10.414, -6.005, -14.063], [-4.283, -7.019, -14.01], [-3.824, -0.959, -13.98], [-8.587, -1.97, -13.974], [-8.805, -10.636, -13.848], [-11.133, -8.887, -13.818], [-8.696, -7.952, -13.692], [-6.568, -10.698, -11.899], [-6.525, -4.544, -11.862], [-10.767, -10.637, -11.843], [-4.35, -12.215, -11.828], [-2.1, -4.557, -11.782], [-4.319, -5.816, -11.36], [-4.326, -1.381, -9.894], [-8.635, -7.497, -9.901], [-8.64, -1.51, -9.695], [-6.619, -9.112, -9.678], [-6.393, -2.936, -9.66], [-4.328, -7.724, -9.638], [-10.664, -9.037, -9.543], [-2.251, -2.885, -9.541], [-4.314, -0.078, -7.623], [-8.632, -6.174, -7.627], [-6.496, -4.576, -7.578], [-6.511, -10.703, -7.566], [-4.334, -12.187, -7.541], [-2.148, -4.601, -7.553], [-4.334, -6.089, -7.534], [-10.785, -10.725, -7.542], [-8.647, -7.643, -5.405], [-4.324, -7.643, -5.405], [-4.324, -1.529, -5.405], [-8.647, -1.529, -5.405], [-6.486, -3.057, -5.405], [-2.162, -3.057, -5.405], [-6.486, -9.172, -5.405], [-10.809, -9.172, -5.405], [-6.486, -4.586, -3.243], [-2.162, -4.586, -3.243], [-6.486, -10.701, -3.243], [-10.809, -10.701, -3.243], [-8.647, -12.229, -3.243], [-4.324, -12.229, -3.243], [-4.324, -6.115, -3.243], [-8.647, -6.115, -3.243], [-4.324, -1.529, -1.081], [-8.647, -1.529, -1.081], [-4.324, -7.643, -1.081], [-8.647, -7.643, -1.081], [-6.486, -9.172, -1.081], [-10.809, -9.172, -1.081], [-2.162, -3.057, -1.081], [-6.486, -3.057, -1.081], [-6.486, -10.701, 1.081], [-10.809, -10.701, 1.081], [-2.162, -4.586, 1.081], [-6.486, -4.586, 1.081], [-4.324, -6.115, 1.081], [-8.647, -6.115, 1.081], [-4.324, -12.229, 1.081], [-8.647, -12.229, 1.081], [-4.324, -7.643, 3.243], [-8.647, -7.643, 3.243], [-8.647, -1.529, 3.243], [-4.324, -1.529, 3.243], [-2.162, -3.057, 3.243], [-6.486, -3.057, 3.243], [-10.809, -9.172, 3.243], [-6.486, -9.172, 3.243], [-2.162, -4.586, 5.405], [-6.486, -4.586, 5.405], [-10.809, -10.701, 5.405], [-6.486, -10.701, 5.405], [-4.324, -12.229, 5.405], [-8.647, -12.229, 5.405], [-8.647, -6.115, 5.405], [-4.324, -6.115, 5.405], [-6.362, -2.915, 7.444], [-2.273, -2.903, 7.447], [-8.662, -7.725, 7.5], [-8.631, -1.546, 7.527], [-6.462, -9.154, 7.539], [-10.85, -9.208, 7.593], [-4.332, -7.615, 7.654], [-4.314, -1.356, 7.681], [-12.741, -11.964, 9.37], [-8.715, -6.105, 9.49], [-2.187, -4.566, 9.59], [-6.636, -4.526, 9.6], [-10.492, -10.733, 9.692], [-4.417, -5.983, 9.758], [-6.365, -10.676, 9.786], [-8.353, -0.89, 11.974], [-4.984, -10.232, 11.99], [-4.6, -2.506, 11.997], [-7.642, -11.479, 12.014], [-7.364, -3.689, 12.014], [-10.909, -9.729, 12.047], [-1.499, -4.162, 12.075], [-8.63, -7.103, 12.098], [-4.391, -6.521, 12.5], [-6.577, -7.246, 13.626], [-6.524, -1.774, 13.653], [-5.608, -4.421, 13.732], [-5.754, -12.199, 13.734], [-4.079, -8.816, 13.767], [-9.166, -2.583, 13.761], [-11.774, -11.414, 13.785], [-8.312, -5.127, 13.795], [-2.289, -5.828, 13.883], [-10.063, -8.245, 13.884], [-3.952, -0.862, 13.86], [-9.164, -10.66, 13.889], [-6.622, -9.764, 13.9], [-3.086, -3.368, 13.901], [-7.425, -3.364, 15.659], [-4.89, -2.563, 15.687], [-5.725, -0.089, 15.69], [-8.277, -9.001, 15.713], [-8.286, -0.897, 15.69], [-4.834, -10.658, 15.715], [-2.219, -1.693, 15.7], [-10.93, -9.862, 15.727], [-9.99, -4.161, 15.725], [-7.409, -11.467, 15.744], [-3.961, -5.007, 15.753], [-9.164, -6.604, 15.791], [-6.571, -5.805, 15.789], [-3.099, -7.425, 15.806], [-5.67, -8.208, 15.856], [-3.095, -3.34, 17.624], [-9.148, -2.517, 17.615], [-6.574, -1.716, 17.614], [-3.99, -0.91, 17.604], [-4.828, -6.589, 17.69], [-2.229, -5.776, 17.68], [-8.268, -4.956, 17.66], [-5.707, -4.153, 17.638], [-6.561, -9.856, 17.664], [-3.968, -9.061, 17.676], [-10.029, -8.231, 17.687], [-7.438, -7.42, 17.682], [-1.382, -0.08, 17.629], [-11.767, -11.511, 17.65], [-9.176, -10.676, 17.62], [-10.013, -4.152, 19.57], [-7.436, -3.335, 19.594], [-4.841, -2.522, 19.555], [-2.25, -1.728, 19.537], [-3.099, -7.41, 19.591], [-9.151, -6.592, 19.589], [-6.554, -5.767, 19.62], [-3.961, -4.962, 19.568], [-4.838, -10.688, 19.591], [-10.895, -9.862, 19.58], [-8.314, -9.05, 19.572], [-5.703, -8.232, 19.616], [-8.3, -0.903, 19.565], [-5.707, -0.076, 19.532], [-7.437, -11.502, 19.539], [-8.31, -4.971, 21.509], [-5.707, -4.156, 21.536], [-3.11, -3.342, 21.526], [-9.152, -2.526, 21.504], [-10.012, -8.224, 21.511], [-7.436, -7.42, 21.512], [-4.827, -6.583, 21.52], [-2.243, -5.773, 21.516], [-11.752, -11.481, 21.462], [-9.151, -10.687, 21.486], [-6.568, -9.87, 21.482], [-3.969, -9.036, 21.51], [-6.552, -1.704, 21.489], [-3.969, -0.912, 21.477], [-1.4, -0.099, 21.467]]}, "structure_relaxed_in_r2scan": {"lattice_angstrom": [[-8.647, 0.0, 0.0], [-4.324, -12.229, 0.0], [-1.299, -1.626, 41.363]], "species": ["Rh", "Rh", "Rh", "Rh", "Rh", "Rh", "Rh", "Rh", "Rh", "Rh", "Rh", "Rh", "Rh", "Rh", "Rh", "Rh", "Rh", "Rh", "Rh", "Rh", "Rh", "Rh", "Rh", "Zn", "Rh", "Rh", "Rh", "Rh", "Rh", "Rh", "Zn", "Zn", "Zn", "Zn", "Zn", "Rh", "Te", "Te", "Te", "Rh", "Rh", "Te", "Te", "Te", "Te", "Zn", "Te", "Zn", "Te", "Te", "Te", "Zn", "Zn", "Te", "Zn", "Zn", "Zn", "Zn", "Te", "Te", "Zn", "Te", "Zn", "Te", "Te", "Te", "Te", "Te", "Zn", "Zn", "Zn", "Zn", "Te", "Te", "Te", "Te", "Zn", "Zn", "Zn", "Zn", "Te", "Te", "Te", "Te", "Zn", "Zn", "Zn", "Zn", "Te", "Te", "Te", "Te", "Zn", "Zn", "Zn", "Zn", "Te", "Te", "Te", "Te", "Zn", "Zn", "Zn", "Zn", "Te", "Te", "Te", "Te", "Zn", "Zn", "Zn", "Zn", "Zn", "Zn", "Te", "Te", "Zn", "Zn", "Te", "Te", "Zn", "Zn", "Te", "Te", "Te", "Zn", "Te", "Te", "Zn", "Te", "Zn", "Zn", "Zn", "Zn", "Te", "Te", "Rh", "Rh", "Rh", "Rh", "Rh", "Rh", "Rh", "Rh", "Rh", "Rh", "Rh", "Rh", "Zn", "Rh", "Rh", "Rh", "Rh", "Rh", "Rh", "Rh", "Rh", "Rh", "Rh", "Rh", "Rh", "Rh", "Rh", "Rh", "Rh", "Rh", "Rh", "Rh", "Rh", "Rh", "Rh", "Rh", "Rh", "Rh", "Rh", "Rh", "Rh", "Rh", "Rh", "Rh", "Rh", "Rh", "Rh", "Rh", "Rh", "Rh", "Rh", "Rh", "Rh", "Rh", "Rh", "Rh", "Rh", "Rh", "Rh", "Rh", "Rh", "Rh", "Rh", "Rh", "Rh", "Rh", "Rh", "Rh", "Rh", "Rh", "Rh", "Rh", "Rh", "Rh"], "cartesian_positions_angstrom": [[-9.569, -8.232, -17.988], [-11.281, -11.48, -17.973], [-6.126, -9.874, -17.974], [-4.399, -6.605, -17.95], [-3.529, -9.068, -17.958], [-8.705, -10.674, -17.961], [-10.436, -5.762, -17.927], [-0.92, -0.076, -17.949], [-7.843, -4.972, -17.918], [-6.116, -1.7, -17.915], [-3.497, -0.883, -17.926], [-8.777, -2.54, -17.877], [-7.003, -7.45, -17.906], [-5.269, -4.164, -17.898], [-2.673, -3.339, -17.876], [-10.394, -9.857, -16.119], [-7.826, -0.831, -16.091], [-11.279, -7.465, -16.122], [-4.398, -10.674, -16.067], [-5.263, -8.256, -16.075], [-8.713, -6.634, -16.065], [-9.591, -4.173, -15.937], [-5.277, -0.065, -16.054], [-6.962, -11.448, -16.021], [-6.156, -5.808, -16.024], [-7.0, -3.326, -16.023], [-4.407, -2.546, -16.014], [-7.822, -9.092, -15.969], [-3.588, -5.025, -15.966], [-1.86, -1.624, -15.822], [-11.38, -11.462, -14.312], [-5.894, -9.82, -14.199], [-5.39, -3.982, -14.183], [-7.882, -5.141, -14.155], [-2.689, -3.557, -14.118], [-10.38, -6.027, -14.044], [-4.304, -6.934, -14.081], [-3.79, -0.952, -14.04], [-8.581, -2.253, -14.163], [-8.853, -10.676, -13.866], [-11.226, -8.889, -13.848], [-8.759, -8.022, -13.718], [-6.657, -10.644, -11.892], [-6.489, -4.544, -11.852], [-10.81, -10.601, -11.839], [-4.421, -11.892, -11.477], [-2.084, -4.577, -11.77], [-4.298, -5.835, -11.354], [-4.338, -1.361, -9.911], [-8.66, -7.474, -9.88], [-8.659, -1.534, -9.691], [-6.648, -9.086, -9.673], [-6.379, -2.922, -9.66], [-4.35, -7.727, -9.619], [-10.684, -9.009, -9.514], [-2.291, -2.895, -9.574], [-4.316, -0.087, -7.629], [-8.649, -6.166, -7.617], [-6.509, -4.569, -7.58], [-6.522, -10.701, -7.572], [-4.344, -12.188, -7.542], [-2.164, -4.591, -7.56], [-4.348, -6.083, -7.532], [-10.788, -10.73, -7.542], [-8.647, -7.643, -5.405], [-4.324, -7.643, -5.405], [-4.324, -1.529, -5.405], [-8.647, -1.529, -5.405], [-6.486, -3.057, -5.405], [-2.162, -3.057, -5.405], [-6.486, -9.172, -5.405], [-10.809, -9.172, -5.405], [-6.486, -4.586, -3.243], [-2.162, -4.586, -3.243], [-6.486, -10.701, -3.243], [-10.809, -10.701, -3.243], [-8.647, -12.229, -3.243], [-4.324, -12.229, -3.243], [-4.324, -6.115, -3.243], [-8.647, -6.115, -3.243], [-4.324, -1.529, -1.081], [-8.647, -1.529, -1.081], [-4.324, -7.643, -1.081], [-8.647, -7.643, -1.081], [-6.486, -9.172, -1.081], [-10.809, -9.172, -1.081], [-2.162, -3.057, -1.081], [-6.486, -3.057, -1.081], [-6.486, -10.701, 1.081], [-10.809, -10.701, 1.081], [-2.162, -4.586, 1.081], [-6.486, -4.586, 1.081], [-4.324, -6.115, 1.081], [-8.647, -6.115, 1.081], [-4.324, -12.229, 1.081], [-8.647, -12.229, 1.081], [-4.324, -7.643, 3.243], [-8.647, -7.643, 3.243], [-8.647, -1.529, 3.243], [-4.324, -1.529, 3.243], [-2.162, -3.057, 3.243], [-6.486, -3.057, 3.243], [-10.809, -9.172, 3.243], [-6.486, -9.172, 3.243], [-2.162, -4.586, 5.405], [-6.486, -4.586, 5.405], [-10.809, -10.701, 5.405], [-6.486, -10.701, 5.405], [-4.324, -12.229, 5.405], [-8.647, -12.229, 5.405], [-8.647, -6.115, 5.405], [-4.324, -6.115, 5.405], [-6.355, -2.911, 7.433], [-2.292, -2.907, 7.439], [-8.672, -7.74, 7.489], [-8.641, -1.564, 7.513], [-6.455, -9.155, 7.548], [-10.88, -9.203, 7.597], [-4.344, -7.598, 7.669], [-4.318, -1.348, 7.678], [-12.772, -11.998, 9.366], [-8.756, -6.083, 9.44], [-2.22, -4.557, 9.593], [-6.663, -4.524, 9.588], [-10.524, -10.753, 9.659], [-4.45, -5.988, 9.812], [-6.372, -10.682, 9.799], [-8.36, -0.86, 12.009], [-4.962, -10.196, 11.974], [-4.614, -2.494, 12.036], [-7.622, -11.482, 12.028], [-7.356, -3.694, 12.002], [-10.88, -9.781, 12.027], [-1.518, -4.134, 12.062], [-8.703, -7.032, 12.1], [-4.449, -6.521, 12.539], [-6.664, -7.246, 13.65], [-6.533, -1.758, 13.693], [-5.631, -4.389, 13.772], [-5.74, -12.19, 13.767], [-4.076, -8.824, 13.777], [-9.164, -2.57, 13.769], [-11.764, -11.403, 13.799], [-8.304, -5.097, 13.808], [-2.29, -5.838, 13.862], [-10.067, -8.26, 13.862], [-3.939, -0.854, 13.868], [-9.159, -10.659, 13.879], [-6.629, -9.757, 13.886], [-3.074, -3.361, 13.902], [-7.42, -3.362, 15.682], [-4.872, -2.556, 15.685], [-5.708, -0.076, 15.7], [-8.278, -9.001, 15.714], [-8.286, -0.894, 15.693], [-4.818, -10.649, 15.723], [-2.218, -1.697, 15.706], [-10.907, -9.853, 15.729], [-9.992, -4.167, 15.712], [-7.402, -11.47, 15.747], [-3.946, -5.008, 15.738], [-9.17, -6.61, 15.773], [-6.554, -5.802, 15.793], [-3.093, -7.428, 15.796], [-5.654, -8.202, 15.848], [-3.093, -3.341, 17.627], [-9.146, -2.52, 17.625], [-6.567, -1.72, 17.628], [-3.98, -0.909, 17.599], [-4.82, -6.588, 17.693], [-2.212, -5.775, 17.671], [-8.259, -4.958, 17.653], [-5.693, -4.148, 17.642], [-6.545, -9.856, 17.658], [-3.952, -9.057, 17.682], [-10.013, -8.225, 17.689], [-7.422, -7.418, 17.68], [-1.368, -0.078, 17.627], [-11.756, -11.506, 17.655], [-9.161, -10.668, 17.625], [-9.992, -4.154, 19.574], [-7.426, -3.337, 19.604], [-4.829, -2.519, 19.565], [-2.238, -1.728, 19.537], [-3.086, -7.407, 19.596], [-9.142, -6.593, 19.599], [-6.545, -5.769, 19.618], [-3.945, -4.96, 19.56], [-4.826, -10.687, 19.595], [-10.881, -9.865, 19.586], [-8.3, -9.046, 19.575], [-5.698, -8.232, 19.61], [-8.288, -0.902, 19.566], [-5.694, -0.077, 19.538], [-7.421, -11.499, 19.545], [-8.29, -4.972, 21.523], [-5.685, -4.156, 21.546], [-3.097, -3.338, 21.521], [-9.138, -2.523, 21.515], [-10.009, -8.226, 21.528], [-7.423, -7.418, 21.532], [-4.806, -6.585, 21.527], [-2.226, -5.768, 21.53], [-11.747, -11.487, 21.474], [-9.143, -10.688, 21.486], [-6.559, -9.865, 21.492], [-3.961, -9.037, 21.511], [-6.538, -1.705, 21.498], [-3.955, -0.904, 21.488], [-1.39, -0.096, 21.479]]}}, {"contact_face": "(100)", "contact_strains_percent": [1.8, -4.0], "area_angstrom2": 105.8, "formula": "Rh105Te56Zn57", "electron_barrier_eV": 1.19, "hole_barrier_eV": 0.76, "interface_energy_J_per_m2": 0.92, "k_mesh": [4, 2, 1], "largest_force_eV_per_angstrom": 0.111, "relaxation_settled": true, "thickest_mixed_layer_angstrom": 2.0, "contact_atoms": 105, "contact_atoms_over_3.6_angstrom_from_the_semiconductors": 70, "structure_from_the_learned_potential": {"lattice_angstrom": [[0.0, 6.115, 0.0], [-17.295, 0.0, 0.0], [1.176, -0.778, 43.605]], "species": ["Rh", "Rh", "Rh", "Rh", "Rh", "Rh", "Rh", "Rh", "Rh", "Rh", "Rh", "Rh", "Rh", "Rh", "Rh", "Rh", "Rh", "Rh", "Rh", "Rh", "Rh", "Rh", "Rh", "Rh", "Rh", "Rh", "Rh", "Rh", "Rh", "Zn", "Te", "Zn", "Te", "Zn", "Zn", "Te", "Zn", "Te", "Rh", "Te", "Te", "Te", "Zn", "Te", "Zn", "Zn", "Te", "Zn", "Te", "Te", "Te", "Zn", "Zn", "Zn", "Zn", "Te", "Zn", "Te", "Te", "Te", "Zn", "Zn", "Te", "Te", "Te", "Te", "Zn", "Zn", "Zn", "Zn", "Te", "Te", "Te", "Te", "Zn", "Zn", "Zn", "Zn", "Te", "Te", "Te", "Te", "Zn", "Zn", "Zn", "Zn", "Te", "Te", "Te", "Te", "Zn", "Zn", "Zn", "Zn", "Te", "Te", "Te", "Te", "Zn", "Zn", "Zn", "Zn", "Te", "Te", "Te", "Te", "Zn", "Zn", "Zn", "Zn", "Zn", "Zn", "Te", "Te", "Zn", "Te", "Te", "Zn", "Zn", "Zn", "Te", "Te", "Zn", "Zn", "Te", "Te", "Zn", "Zn", "Te", "Zn", "Te", "Te", "Te", "Rh", "Te", "Zn", "Te", "Te", "Zn", "Zn", "Zn", "Te", "Zn", "Rh", "Rh", "Rh", "Zn", "Rh", "Rh", "Rh", "Rh", "Rh", "Rh", "Rh", "Rh", "Rh", "Rh", "Rh", "Rh", "Rh", "Rh", "Rh", "Rh", "Rh", "Rh", "Rh", "Rh", "Rh", "Rh", "Rh", "Rh", "Rh", "Rh", "Rh", "Rh", "Rh", "Rh", "Rh", "Rh", "Rh", "Rh", "Rh", "Rh", "Rh", "Rh", "Rh", "Rh", "Rh", "Rh", "Rh", "Rh", "Rh", "Rh", "Rh", "Rh", "Rh", "Rh", "Rh", "Rh", "Rh", "Rh", "Rh", "Rh", "Rh", "Rh", "Rh", "Rh", "Rh", "Rh", "Rh", "Rh", "Rh", "Rh", "Rh", "Rh", "Rh", "Rh", "Rh"], "cartesian_positions_angstrom": [[-15.994, 0.086, -18.168], [-14.867, 3.79, -18.098], [-17.084, 2.498, -18.065], [-0.929, 4.997, -18.001], [-5.592, 2.506, -17.936], [-12.583, 5.004, -17.95], [-7.917, 1.328, -17.921], [-6.765, 4.978, -17.915], [-10.272, 0.121, -17.911], [-3.245, 3.719, -17.934], [-4.389, 0.071, -17.918], [-9.121, 3.754, -17.9], [-2.073, 1.28, -17.935], [-13.774, 1.33, -17.933], [-11.449, 2.566, -17.878], [-1.412, 3.164, -16.155], [-4.965, 4.3, -16.092], [-8.511, 5.613, -16.062], [-14.588, 5.595, -16.106], [-7.338, 3.132, -16.014], [-12.146, 0.705, -16.032], [-6.175, 0.703, -16.004], [-9.701, 1.925, -15.998], [-13.357, 3.143, -16.022], [-3.782, 1.904, -16.005], [-17.21, 0.834, -15.983], [-10.907, 4.342, -15.895], [-2.421, 5.639, -15.905], [-16.085, 3.419, -15.883], [-14.933, 1.557, -14.778], [-0.287, 4.909, -14.439], [-1.831, 1.581, -14.353], [-4.392, 5.931, -14.282], [-5.529, 2.693, -14.238], [-11.652, 2.413, -14.24], [-12.9, 5.019, -14.195], [-7.925, 1.121, -14.15], [-8.954, 3.994, -14.1], [-10.292, 0.144, -14.059], [-15.193, 1.519, -12.034], [-6.454, 1.811, -11.91], [-10.881, 1.589, -11.88], [-17.29, 6.098, -11.749], [-2.087, 1.562, -11.757], [-13.014, 0.167, -11.554], [-4.379, 0.295, -11.532], [-8.656, 4.819, -9.918], [-15.11, 2.986, -9.762], [-12.95, 4.495, -9.698], [-4.36, 4.592, -9.69], [-17.243, 4.54, -9.685], [-6.664, 3.212, -9.625], [-10.61, 3.178, -9.607], [-2.159, 3.155, -9.612], [-8.65, 6.056, -7.613], [-15.117, 1.51, -7.58], [-12.952, 6.101, -7.561], [-6.514, 1.549, -7.575], [-10.797, 1.522, -7.568], [-2.16, 1.52, -7.557], [-17.276, 6.124, -7.539], [-4.356, 0.032, -7.532], [-12.971, 4.586, -5.405], [-8.647, 4.586, -5.405], [-4.324, 4.586, -5.405], [0.0, 4.586, -5.405], [-10.809, 3.057, -5.405], [-6.486, 3.057, -5.405], [-2.162, 3.057, -5.405], [-15.133, 3.057, -5.405], [-10.809, 1.529, -3.243], [-6.486, 1.529, -3.243], [-2.162, 1.529, -3.243], [-15.133, 1.529, -3.243], [-8.647, 0.0, -3.243], [-4.324, 0.0, -3.243], [0.0, 0.0, -3.243], [-12.971, 0.0, -3.243], [-8.647, 4.586, -1.081], [-4.324, 4.586, -1.081], [0.0, 4.586, -1.081], [-12.971, 4.586, -1.081], [-6.486, 3.057, -1.081], [-2.162, 3.057, -1.081], [-15.133, 3.057, -1.081], [-10.809, 3.057, -1.081], [-6.486, 1.529, 1.081], [-2.162, 1.529, 1.081], [-15.133, 1.529, 1.081], [-10.809, 1.529, 1.081], [-4.324, 0.0, 1.081], [0.0, 0.0, 1.081], [-12.971, 0.0, 1.081], [-8.647, 0.0, 1.081], [-4.324, 4.586, 3.243], [0.0, 4.586, 3.243], [-12.971, 4.586, 3.243], [-8.647, 4.586, 3.243], [-2.162, 3.057, 3.243], [-15.133, 3.057, 3.243], [-10.809, 3.057, 3.243], [-6.486, 3.057, 3.243], [-2.162, 1.529, 5.405], [-15.133, 1.529, 5.405], [-10.809, 1.529, 5.405], [-6.486, 1.529, 5.405], [0.0, 0.0, 5.405], [-12.971, 0.0, 5.405], [-8.647, 0.0, 5.405], [-4.324, 0.0, 5.405], [-15.105, 3.073, 7.534], [-2.192, 3.084, 7.532], [-17.287, 4.575, 7.552], [-4.359, 4.576, 7.557], [-10.764, 3.05, 7.564], [-12.943, 4.569, 7.581], [-8.64, 4.609, 7.586], [-6.516, 2.991, 7.62], [-17.277, 0.111, 9.601], [-4.533, 0.097, 9.611], [-2.218, 1.473, 9.649], [-15.069, 1.519, 9.696], [-12.957, 6.072, 9.733], [-8.525, 0.082, 9.737], [-10.814, 1.499, 9.746], [-6.503, 1.712, 9.895], [-2.196, 3.284, 11.475], [-10.644, 3.319, 11.595], [-17.21, 4.549, 11.67], [-15.027, 3.061, 11.787], [-8.432, 4.561, 11.832], [-4.274, 4.779, 11.922], [-12.844, 4.705, 12.15], [-13.814, 2.925, 14.018], [-15.924, 1.371, 14.047], [-12.711, 0.495, 14.109], [-6.554, 0.82, 14.154], [-10.258, 1.973, 14.155], [-5.651, 4.053, 14.192], [-9.14, 5.26, 14.208], [-3.25, 5.61, 14.227], [-2.252, 2.705, 14.225], [-16.92, 4.422, 14.256], [-0.281, 2.368, 15.812], [-8.483, 1.134, 15.882], [-10.88, 6.05, 15.935], [-13.087, 4.788, 15.966], [-1.537, 4.792, 16.0], [-14.209, 1.122, 16.02], [-3.884, 3.615, 16.032], [-7.314, 4.828, 16.037], [-11.988, 2.428, 16.03], [-5.005, 6.042, 16.051], [-6.174, 2.428, 16.08], [-9.64, 3.647, 16.07], [-2.683, 1.085, 16.097], [-15.312, 3.613, 16.103], [-16.523, 5.998, 16.125], [-9.065, 5.458, 17.921], [-10.186, 1.752, 17.921], [-2.102, 2.975, 17.926], [-11.372, 4.232, 17.914], [-7.899, 3.019, 17.937], [-6.776, 0.558, 17.948], [-17.106, 4.177, 17.937], [-0.977, 0.503, 17.939], [-3.289, 5.41, 17.961], [-14.778, 5.426, 17.941], [-5.584, 4.227, 17.97], [-4.442, 1.764, 17.96], [-15.976, 1.777, 17.955], [-12.494, 0.56, 17.966], [-13.645, 2.973, 17.993], [-7.334, 4.839, 19.887], [-6.173, 2.381, 19.867], [-5.016, 6.058, 19.897], [-9.612, 3.589, 19.849], [-8.466, 1.164, 19.886], [-13.067, 4.82, 19.836], [-11.91, 2.376, 19.872], [-10.751, 6.034, 19.862], [-15.399, 3.593, 19.87], [-14.226, 1.137, 19.866], [-1.566, 4.814, 19.875], [-0.416, 2.365, 19.857], [-16.55, 6.04, 19.838], [-3.871, 3.585, 19.887], [-2.718, 1.153, 19.848], [-7.906, 2.996, 21.823], [-6.748, 0.544, 21.835], [-5.594, 4.21, 21.816], [-10.19, 1.759, 21.815], [-9.056, 5.439, 21.834], [-13.642, 2.975, 21.762], [-12.484, 0.526, 21.762], [-11.333, 4.191, 21.78], [-15.974, 1.768, 21.746], [-14.81, 5.437, 21.752], [-2.134, 2.982, 21.799], [-0.987, 0.543, 21.765], [-17.136, 4.209, 21.764], [-4.438, 1.759, 21.838], [-3.283, 5.429, 21.827], [-8.497, 1.172, 23.775], [-7.329, 4.836, 23.78], [-6.17, 2.39, 23.764], [-10.794, 6.05, 23.754], [-9.636, 3.615, 23.769], [-14.23, 1.152, 23.643], [-13.068, 4.82, 23.649], [-11.918, 2.369, 23.728], [-16.568, 6.056, 23.649], [-15.391, 3.604, 23.62], [-2.685, 1.131, 23.752], [-1.544, 4.799, 23.729], [-0.395, 2.37, 23.718], [-5.01, 6.018, 23.76], [-3.847, 3.58, 23.766]]}, "structure_relaxed_in_r2scan": {"lattice_angstrom": [[0.0, 6.115, 0.0], [-17.295, 0.0, 0.0], [1.161, -0.776, 43.586]], "species": ["Rh", "Rh", "Rh", "Rh", "Rh", "Rh", "Rh", "Rh", "Rh", "Rh", "Rh", "Rh", "Rh", "Rh", "Rh", "Rh", "Rh", "Rh", "Rh", "Rh", "Rh", "Rh", "Rh", "Rh", "Rh", "Rh", "Rh", "Rh", "Rh", "Zn", "Te", "Zn", "Te", "Zn", "Zn", "Te", "Zn", "Te", "Rh", "Te", "Te", "Te", "Zn", "Te", "Zn", "Zn", "Te", "Zn", "Te", "Te", "Te", "Zn", "Zn", "Zn", "Zn", "Te", "Zn", "Te", "Te", "Te", "Zn", "Zn", "Te", "Te", "Te", "Te", "Zn", "Zn", "Zn", "Zn", "Te", "Te", "Te", "Te", "Zn", "Zn", "Zn", "Zn", "Te", "Te", "Te", "Te", "Zn", "Zn", "Zn", "Zn", "Te", "Te", "Te", "Te", "Zn", "Zn", "Zn", "Zn", "Te", "Te", "Te", "Te", "Zn", "Zn", "Zn", "Zn", "Te", "Te", "Te", "Te", "Zn", "Zn", "Zn", "Zn", "Zn", "Zn", "Te", "Te", "Zn", "Te", "Te", "Zn", "Zn", "Zn", "Te", "Te", "Zn", "Zn", "Te", "Te", "Zn", "Zn", "Te", "Zn", "Te", "Te", "Te", "Rh", "Te", "Zn", "Te", "Te", "Zn", "Zn", "Zn", "Te", "Zn", "Rh", "Rh", "Rh", "Zn", "Rh", "Rh", "Rh", "Rh", "Rh", "Rh", "Rh", "Rh", "Rh", "Rh", "Rh", "Rh", "Rh", "Rh", "Rh", "Rh", "Rh", "Rh", "Rh", "Rh", "Rh", "Rh", "Rh", "Rh", "Rh", "Rh", "Rh", "Rh", "Rh", "Rh", "Rh", "Rh", "Rh", "Rh", "Rh", "Rh", "Rh", "Rh", "Rh", "Rh", "Rh", "Rh", "Rh", "Rh", "Rh", "Rh", "Rh", "Rh", "Rh", "Rh", "Rh", "Rh", "Rh", "Rh", "Rh", "Rh", "Rh", "Rh", "Rh", "Rh", "Rh", "Rh", "Rh", "Rh", "Rh", "Rh", "Rh", "Rh", "Rh", "Rh", "Rh"], "cartesian_positions_angstrom": [[-15.967, 0.106, -18.152], [-14.855, 3.782, -18.09], [-17.055, 2.498, -18.035], [-0.9, 5.014, -17.972], [-5.572, 2.524, -17.927], [-12.575, 5.008, -17.965], [-7.896, 1.327, -17.929], [-6.746, 4.971, -17.907], [-10.247, 0.13, -17.922], [-3.22, 3.726, -17.918], [-4.384, 0.07, -17.912], [-9.096, 3.754, -17.897], [-2.058, 1.297, -17.93], [-13.745, 1.339, -17.945], [-11.434, 2.564, -17.892], [-1.392, 3.167, -16.136], [-4.947, 4.308, -16.063], [-8.494, 5.632, -16.058], [-14.534, 5.598, -16.141], [-7.308, 3.138, -16.031], [-12.112, 0.73, -16.067], [-6.168, 0.693, -16.023], [-9.684, 1.938, -15.967], [-13.337, 3.149, -16.018], [-3.784, 1.915, -16.013], [-17.299, 0.804, -16.03], [-10.902, 4.371, -15.999], [-2.458, 5.624, -15.942], [-16.093, 3.493, -15.863], [-15.014, 1.562, -14.823], [-0.329, 4.928, -14.402], [-1.852, 1.614, -14.325], [-4.4, 5.972, -14.292], [-5.539, 2.704, -14.228], [-11.659, 2.399, -14.227], [-12.882, 5.06, -14.211], [-7.92, 1.09, -14.133], [-8.98, 3.963, -14.167], [-10.319, 0.11, -14.043], [-15.21, 1.504, -12.028], [-6.466, 1.817, -11.9], [-10.892, 1.537, -11.856], [-17.299, 6.074, -11.765], [-2.092, 1.547, -11.734], [-13.044, 0.173, -11.512], [-4.391, 0.299, -11.539], [-8.665, 4.808, -9.909], [-15.126, 2.96, -9.776], [-12.963, 4.471, -9.686], [-4.368, 4.591, -9.692], [-17.246, 4.536, -9.679], [-6.668, 3.213, -9.622], [-10.624, 3.161, -9.636], [-2.161, 3.158, -9.615], [-8.658, 6.047, -7.619], [-15.12, 1.506, -7.571], [-12.955, 6.093, -7.573], [-6.521, 1.544, -7.57], [-10.799, 1.52, -7.568], [-2.166, 1.52, -7.551], [-17.28, 6.125, -7.547], [-4.359, 0.03, -7.544], [-12.971, 4.586, -5.405], [-8.647, 4.586, -5.405], [-4.324, 4.586, -5.405], [0.0, 4.586, -5.405], [-10.809, 3.057, -5.405], [-6.486, 3.057, -5.405], [-2.162, 3.057, -5.405], [-15.133, 3.057, -5.405], [-10.809, 1.529, -3.243], [-6.486, 1.529, -3.243], [-2.162, 1.529, -3.243], [-15.133, 1.529, -3.243], [-8.647, 0.0, -3.243], [-4.324, 0.0, -3.243], [0.0, 0.0, -3.243], [-12.971, 0.0, -3.243], [-8.647, 4.586, -1.081], [-4.324, 4.586, -1.081], [0.0, 4.586, -1.081], [-12.971, 4.586, -1.081], [-6.486, 3.057, -1.081], [-2.162, 3.057, -1.081], [-15.133, 3.057, -1.081], [-10.809, 3.057, -1.081], [-6.486, 1.529, 1.081], [-2.162, 1.529, 1.081], [-15.133, 1.529, 1.081], [-10.809, 1.529, 1.081], [-4.324, 0.0, 1.081], [0.0, 0.0, 1.081], [-12.971, 0.0, 1.081], [-8.647, 0.0, 1.081], [-4.324, 4.586, 3.243], [0.0, 4.586, 3.243], [-12.971, 4.586, 3.243], [-8.647, 4.586, 3.243], [-2.162, 3.057, 3.243], [-15.133, 3.057, 3.243], [-10.809, 3.057, 3.243], [-6.486, 3.057, 3.243], [-2.162, 1.529, 5.405], [-15.133, 1.529, 5.405], [-10.809, 1.529, 5.405], [-6.486, 1.529, 5.405], [0.0, 0.0, 5.405], [-12.971, 0.0, 5.405], [-8.647, 0.0, 5.405], [-4.324, 0.0, 5.405], [-15.11, 3.076, 7.533], [-2.192, 3.078, 7.547], [-17.29, 4.578, 7.552], [-4.361, 4.572, 7.555], [-10.763, 3.043, 7.574], [-12.944, 4.563, 7.568], [-8.642, 4.611, 7.584], [-6.524, 2.986, 7.626], [-17.273, 0.106, 9.621], [-4.531, 0.094, 9.617], [-2.215, 1.471, 9.663], [-15.062, 1.507, 9.676], [-12.964, 6.042, 9.737], [-8.528, 0.078, 9.754], [-10.823, 1.483, 9.738], [-6.503, 1.706, 9.887], [-2.199, 3.274, 11.504], [-10.674, 3.316, 11.577], [-17.195, 4.525, 11.678], [-15.0, 3.042, 11.774], [-8.448, 4.536, 11.813], [-4.274, 4.778, 11.915], [-12.84, 4.718, 12.152], [-13.76, 2.88, 13.954], [-15.914, 1.452, 14.108], [-12.696, 0.497, 14.083], [-6.582, 0.763, 14.208], [-10.274, 1.97, 14.189], [-5.627, 4.038, 14.207], [-9.156, 5.231, 14.2], [-3.259, 5.63, 14.225], [-2.245, 2.742, 14.264], [-16.981, 4.474, 14.265], [-0.309, 2.362, 15.891], [-8.496, 1.151, 15.936], [-10.898, 6.06, 15.961], [-13.096, 4.78, 15.931], [-1.551, 4.811, 16.02], [-14.16, 1.089, 16.035], [-3.887, 3.613, 16.053], [-7.312, 4.83, 16.033], [-11.987, 2.447, 16.062], [-4.996, 6.047, 16.078], [-6.172, 2.426, 16.072], [-9.646, 3.651, 16.076], [-2.694, 1.088, 16.092], [-15.316, 3.598, 16.07], [-16.5, 6.002, 16.114], [-9.062, 5.46, 17.922], [-10.187, 1.761, 17.933], [-2.105, 2.975, 17.931], [-11.363, 4.235, 17.921], [-7.89, 3.026, 17.934], [-6.766, 0.564, 17.946], [-17.086, 4.18, 17.933], [-0.977, 0.489, 17.934], [-3.289, 5.419, 17.973], [-14.777, 5.428, 17.94], [-5.584, 4.227, 17.966], [-4.438, 1.768, 17.965], [-15.966, 1.766, 17.94], [-12.489, 0.56, 17.994], [-13.651, 2.984, 17.988], [-7.322, 4.844, 19.875], [-6.171, 2.387, 19.877], [-5.011, 6.06, 19.897], [-9.602, 3.596, 19.839], [-8.466, 1.161, 19.879], [-13.067, 4.832, 19.838], [-11.909, 2.385, 19.869], [-10.746, 6.042, 19.864], [-15.389, 3.589, 19.864], [-14.224, 1.15, 19.86], [-1.549, 4.804, 19.846], [-0.406, 2.37, 19.851], [-16.55, 6.046, 19.832], [-3.861, 3.589, 19.882], [-2.709, 1.158, 19.856], [-7.902, 3.0, 21.816], [-6.74, 0.556, 21.826], [-5.591, 4.215, 21.817], [-10.186, 1.774, 21.814], [-9.046, 5.448, 21.824], [-13.642, 2.985, 21.76], [-12.48, 0.532, 21.756], [-11.325, 4.206, 21.764], [-15.978, 1.774, 21.757], [-14.81, 5.444, 21.745], [-2.125, 2.977, 21.798], [-0.984, 0.535, 21.765], [-17.132, 4.214, 21.762], [-4.426, 1.76, 21.821], [-3.276, 5.422, 21.825], [-8.486, 1.174, 23.774], [-7.321, 4.824, 23.766], [-6.161, 2.385, 23.754], [-10.782, 6.06, 23.731], [-9.634, 3.616, 23.754], [-14.221, 1.148, 23.638], [-13.066, 4.819, 23.648], [-11.916, 2.382, 23.708], [-16.555, 6.052, 23.649], [-15.392, 3.62, 23.626], [-2.681, 1.136, 23.756], [-1.541, 4.812, 23.719], [-0.385, 2.373, 23.725], [-5.006, 6.025, 23.752], [-3.842, 3.588, 23.75]]}}], "notes_on_the_results": {"notes": ["in all of its cells the two crystals have mixed, so the interface isn't abrupt: the barrier there is that of the mixed layer found, and not of the contact's own crystal and face, and the interface energy includes the heat of that reaction, as far as this thin cell and short search let it go", "the calculated gap is 0.2 to 0.4 eV narrower than the measured one"]}, "run_times": ["structure search with the learned potential PET-MAD, 6 runs (159 to 227 atoms): 1,066 to 1,501 s each on 16 vCPUs (AMD EPYC).", "r²SCAN relaxation in our DFT code (159 atoms): 307 s on 16 vCPUs (AMD EPYC).", "r²SCAN single point in our DFT code (159 atoms): 1,158 s on 60 vCPUs (Intel Xeon).", "r²SCAN relaxation in our DFT code, 3 runs (187 to 218 atoms): 150 to 503 s each on 60 vCPUs (AMD EPYC, Intel Xeon).", "r²SCAN single point in our DFT code, 3 runs (187 to 218 atoms): 229 to 576 s each on 60 vCPUs (Intel Xeon)."]}